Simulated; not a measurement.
{"title": "SiH₃CH₃(g) → SiH₂CH₃* + H*, at an atom of a step's edge and a top atom bonded to it (bare Si and bare C) on otherwise H-covered 4H-SiC(000-1) with bilayer steps", "sort": "dissociative adsorption", "process": "epitaxy on 4H-SiC from the vapour, or its doping, pretreatment or contamination", "equation": "SiH₃CH₃(g) → SiH₂CH₃* + H*", "surface": "H-covered 4H-SiC(000-1) with bilayer steps: the face that ends in C, with a strip of the top bilayer, four zigzag chains wide, that runs along ⟨11-20⟩ and repeats every eight. The slab is two atomic layers thinner between the strips. The site is at the edge that ends in atoms with one dangling bond each. At the other edge, a top atom of Si is bonded to the lower terrace, and one of C bears two H. The terraces are far narrower than an off-axis wafer's, and only one of the polytype's two sorts of bilayer is on top. Each dangling bond bears H, except at the reacting site. The site is an atom of a step's edge and a top atom bonded to it (Si and C), which are bare. What it costs to uncover a site isn't counted. In the equation, * marks a group on the surface.", "molecules": ["methylsilane"], "series": [{"series": "dissociative adsorption, as the reaction changes (crystal: 4H-SiC; face: (000-1) with bilayer steps; cover of the other sites: H; at an atom of a step's edge and a top atom bonded to it (bare Si and bare C))", "what_changes": "the reaction", "here": "SiH₃CH₃(g) → SiH₂CH₃* + H*"}, {"series": "dissociative adsorption, as the site changes (reaction: SiH₃CH₃(g) → SiH₂CH₃* + H*; crystal: 4H-SiC; face: (000-1) with bilayer steps; cover of the other sites: H)", "what_changes": "the site", "here": "at an atom of a step's edge and a top atom bonded to it (bare Si and bare C)"}, {"series": "dissociative adsorption, as the face changes (reaction: SiH₃CH₃(g) → SiH₂CH₃* + H*; crystal: 4H-SiC; cover of the other sites: H; site: an atom of a step's edge and a top atom bonded to it)", "what_changes": "the face", "here": "(000-1) with bilayer steps, at an atom of a step's edge and a top atom bonded to it (bare Si and bare C)"}], "method": {"slab": "The slab has 6 atomic layers, and was built at the bulk's r²SCAN+rVV10 lattice constants. Its lowest two layers are held, as is the underside's ending of H. The top's reconstruction and cover were chosen, and weren't tested against others. For this record DFT relaxed all but the 96 held atoms of the slab's 230 (Si₈₀C₈₀H₇₀), in a periodic cell of 12.30 by 21.30 Å at 90° (2.62 nm²) that is 25 Å high.", "dft": "Plane-wave PAW DFT in our DFT code, with a cutoff of 510 eV (around which the plane waves fade out), the single k-point (0.25, 0.25), Gaussian smearing of 0.02 eV and a dipole correction. Each gas is one molecule in a box, at the same cutoff. Structures were converged on r²SCAN+rVV10's own forces, to 0.03 eV/Å unless a doubt says otherwise, by our optimiser, in which a learned potential only chooses the next point. Each energy is then a single point with a search for lower electronic states, magnetic ones included. The values in HSE06-D3(BJ), rev-vdW-DF2, RPBE and ωB97M-V are such single points on r²SCAN+rVV10's structures, and not those methods' own minima or saddles. RPBE has no dispersion term, so can put a state that dispersion binds, as it does a large adsorbed molecule, far too high.", "search": "Paths were searched with the potential PET-MAD (PET-MAD-S 1.6, learned from r²SCAN without spin), with D3(BJ) added. From 2 choices of reacting atoms it relaxed 105 poses with the bonds half made, tried to climb from 16 of them to saddles, and drove the bonds from 10 other starts, and found 8 paths, repeats included. The choices were of these sorts: SiH₂CH₃ goes to the Si atom and H to the C atom; SiH₂CH₃ goes to the C atom and H to the Si atom. 3 of the lowest paths were then tried in DFT. The record gives one that runs downhill from the gas if there is one, and otherwise the lowest, preferring those without side reactions. Each saddle has a negative curvature in DFT, and was followed down on both sides. A lower path, or another reaction altogether, may exist. Any barrier between the gas and the path's start wasn't searched for in DFT.", "zero_point_terms": "They are harmonic, from the vibrations of 18 atoms at and around the reacting bonds, with all the others held. Each is for r²SCAN+rVV10's own states, and needn't suit a method whose value is between others.", "warnings": "The optimiser's points go through the program's interface for dynamics, which can warn of a trajectory's energy whenever the search jumps to an unrelated structure. A real change of electronic state at a given structure shows against its single point, and is then listed as a doubt."}, "known_errors": ["This sort of step missed our check against measurements. Against 3 measured activation energies of hydrides' and HCl's sticking on Si(001) and Ge(001), with zero-point terms added and the lowest of our mechanisms for each, r²SCAN+rVV10 was off by 0.33 eV on average (98% of their mean size), and too low in each. On the same structures the error was 0.26 eV (77%) in HSE06-D3(BJ), 0.21 eV (62%) in rev-vdW-DF2, 0.19 eV (57%) in RPBE. An apparent activation energy of sticking is only a rough measure of the saddle's energy from the gas.", "In 94 random steps of this kind, a second search with two to four times the tries found a path more than 0.1 eV lower, or one with no barrier, in 6, where barriers averaged 1.0 eV. Six slower ones hadn't ended, and neither search can find a mechanism that wasn't among its routes.", "On our structures, mostly of non-metals, VASP's single points repeated 133 of r²SCAN+rVV10's barriers to 0.008 eV on average (1% of their mean size), and 159 reaction energies to 0.012 eV (1%). A finer k-mesh moved such values by under 0.01 eV on average (under 1%), and by 0.17 eV at most.", "Energies are electronic ones, extrapolated to no smearing, with no zero-point, thermal or entropy terms and no spin–orbit coupling. They hold for this slab and coverage, and the slab's size wasn't varied for this case."], "reacting_bonds": {"site_and_mechanism": "SiH₂CH₃ goes to the C atom and H to the Si atom", "bonds_to_form": ["Si231–C2", "H236–Si19"], "bonds_to_break": ["Si231–H236"]}, "outcome": "One saddle was found on the path.", "values": [{"quantity": "barrier", "definition": "The energy of the saddle less that of the path's start.", "eV": {"r²SCAN+rVV10": 0.23, "HSE06-D3(BJ)": 0.19, "rev-vdW-DF2": 0.26, "RPBE": 0.18, "ωB97M-V": 0.26}, "agreement": "The slab's 4 methods with dispersion span 0.07 eV, or 30% of r²SCAN+rVV10's value.", "zero_point_term_to_add_eV": {"r²SCAN+rVV10": 0.01}}, {"quantity": "saddle's energy from the gas", "definition": "The energy of the saddle less that of the reactants apart. It's negative where the saddle lies below the gas's level.", "eV": {"r²SCAN+rVV10": -0.26, "HSE06-D3(BJ)": -0.46, "rev-vdW-DF2": -0.2, "RPBE": 0.38, "ωB97M-V": -0.29}, "agreement": "The slab's 4 methods with dispersion agree on the sign, and span 0.26 eV, or 100% of r²SCAN+rVV10's value. RPBE, without dispersion, has the opposite sign to r²SCAN+rVV10.", "zero_point_term_to_add_eV": {"r²SCAN+rVV10": 0.05}}, {"quantity": "reverse barrier", "definition": "The energy of the saddle less that of the path's end.", "eV": {"r²SCAN+rVV10": 2.9, "HSE06-D3(BJ)": 2.91, "rev-vdW-DF2": 2.8, "RPBE": 2.63, "ωB97M-V": 3.04}, "agreement": "The slab's 4 methods with dispersion span 0.24 eV, or 8% of r²SCAN+rVV10's value.", "zero_point_term_to_add_eV": {"r²SCAN+rVV10": -0.04}}, {"quantity": "largest rise", "definition": "Each method's own largest rise from one state to a later one, between the reactants and the products, among the states that it calculated. In r²SCAN+rVV10 it's from the path's start to the saddle.", "eV": {"r²SCAN+rVV10": 0.23, "HSE06-D3(BJ)": 0.19, "rev-vdW-DF2": 0.26, "RPBE": 0.38, "ωB97M-V": 0.26}, "agreement": "The slab's 4 methods with dispersion span 0.07 eV, or 30% of r²SCAN+rVV10's value.", "zero_point_term_to_add_eV": {"r²SCAN+rVV10": 0.01}}, {"quantity": "adsorption energy", "definition": "The energy of the path's start less that of the reactants apart. It's negative where the gas binds, before it reacts. Only places near the reacting sites were searched.", "eV": {"r²SCAN+rVV10": -0.49, "HSE06-D3(BJ)": -0.65, "rev-vdW-DF2": -0.45, "RPBE": 0.21, "ωB97M-V": -0.55}, "agreement": "The slab's 4 methods with dispersion agree on the sign, and span 0.20 eV, or 41% of r²SCAN+rVV10's value. RPBE, without dispersion, has the opposite sign to r²SCAN+rVV10.", "zero_point_term_to_add_eV": {"r²SCAN+rVV10": 0.04}}, {"quantity": "reaction energy", "definition": "The energy of the path's end less that of the reactants apart. It's negative where the step releases energy. The product is the minimum in which this path ends, and may not be the lowest.", "eV": {"r²SCAN+rVV10": -3.16, "HSE06-D3(BJ)": -3.36, "rev-vdW-DF2": -2.99, "RPBE": -2.24, "ωB97M-V": -3.33}, "agreement": "The slab's 4 methods with dispersion agree on the sign, and span 0.37 eV, or 12% of r²SCAN+rVV10's value. RPBE, without dispersion, has the same sign as r²SCAN+rVV10.", "zero_point_term_to_add_eV": {"r²SCAN+rVV10": 0.1}}], "rate_constants": {"about": "log₁₀ of rates in s⁻¹ over one saddle at one site, by harmonic transition-state theory. Each takes its method's energies, and r²SCAN+rVV10's quantum vibrations of the atoms that the zero-point terms cover, with those under 50 cm⁻¹ raised to that. The spread is that of the methods with dispersion. It isn't the whole error, since tunnelling, other paths, anharmonic motion and the other atoms' entropy are left out. None is given where a barrier is too low for the theory, or from a molecule that the method binds by under 3kT. They haven't been checked against measurements, and aren't rates of growth or etching.", "tables": [{"of": "From the gas over the saddle. It's for a free site and an ideal gas at 1 Torr, and holds while adsorbed molecules mostly desorb again. None is given where they would mostly fill the site.", "rates": [{"celsius": 1100, "log10_per_second": {"r²SCAN+rVV10": 2.1, "HSE06-D3(BJ)": 2.8, "rev-vdW-DF2": 1.8, "RPBE": -0.3, "ωB97M-V": 2.2}, "spread_in_decades": 1.0}, {"celsius": 1350, "log10_per_second": {"r²SCAN+rVV10": 2.1, "HSE06-D3(BJ)": 2.7, "rev-vdW-DF2": 1.9, "RPBE": 0.1, "ωB97M-V": 2.2}, "spread_in_decades": 0.8}, {"celsius": 1600, "log10_per_second": {"r²SCAN+rVV10": 2.1, "HSE06-D3(BJ)": 2.6, "rev-vdW-DF2": 1.9, "RPBE": 0.3, "ωB97M-V": 2.2}, "spread_in_decades": 0.7}]}, {"of": "From the path's start over the saddle. The molecule can desorb instead, so this doesn't rank gases by how readily they react.", "rates": [{"celsius": 1100, "log10_per_second": {"r²SCAN+rVV10": 10.7, "HSE06-D3(BJ)": 10.9, "rev-vdW-DF2": 10.6, "RPBE": null, "ωB97M-V": 10.6}, "spread_in_decades": 0.3}, {"celsius": 1350, "log10_per_second": {"r²SCAN+rVV10": 10.9, "HSE06-D3(BJ)": 11.0, "rev-vdW-DF2": null, "RPBE": null, "ωB97M-V": 10.8}}, {"celsius": 1600, "log10_per_second": {"r²SCAN+rVV10": null, "HSE06-D3(BJ)": 11.1, "rev-vdW-DF2": null, "RPBE": null, "ωB97M-V": 10.9}}]}, {"of": "Backwards from the path's end over the saddle.", "rates": [{"celsius": 1100, "log10_per_second": {"r²SCAN+rVV10": 2.5, "HSE06-D3(BJ)": 2.5, "rev-vdW-DF2": 2.9, "RPBE": 3.5, "ωB97M-V": 2.0}, "spread_in_decades": 0.9}, {"celsius": 1350, "log10_per_second": {"r²SCAN+rVV10": 4.2, "HSE06-D3(BJ)": 4.2, "rev-vdW-DF2": 4.5, "RPBE": 5.0, "ωB97M-V": 3.7}, "spread_in_decades": 0.8}, {"celsius": 1600, "log10_per_second": {"r²SCAN+rVV10": 5.4, "HSE06-D3(BJ)": 5.4, "rev-vdW-DF2": 5.7, "RPBE": 6.1, "ωB97M-V": 5.0}, "spread_in_decades": 0.7}]}]}, "states": {"about": "All of these are r²SCAN+rVV10's, unless a key names another method. An atom's number is its place in the cell, and a bonded neighbour is any atom within about 1.3 times the sum of the covalent radii, which at a saddle can be a mere contact. Energies count from the surface before the step, with any arriving gas far away. An imaginary wavenumber is from DFT's curvature along a direction that the optimiser's model gave, so its size is a lower limit. Stiff vibrations are the harmonic ones above 1300 cm⁻¹, of the atoms around the reacting bonds alone. A slab's gap and edges are those of the whole thin slab at its k-points, surface states and underside included, so they aren't the material's own. Those points omit Γ, so they can overstate even the slab's gap, and serve only to compare states. Where a molecule has no bound empty level, its LUMO is a state of its box. The dipole is the whole cell's, and is positive where its positive end is on top.", "in_order": [{"state": "the surface before the step", "is": "a minimum", "stiff_vibrations_per_cm": [2124, 3048], "bonded_neighbours_Å": {"C2": "Si19 1.74, Si18 1.82, Si22 1.85", "Si19": "C2 1.74, C3 1.83, C47 1.83"}, "bader_charges_e": {"C2": -2.78, "Si19": 2.72}, "gap_eV": {"r²SCAN+rVV10": 2.13, "HSE06-D3(BJ)": 2.8}, "band_edges_from_the_vacuum_eV": {"r²SCAN+rVV10": {"highest_filled": -4.41, "lowest_empty": -2.27}, "HSE06-D3(BJ)": {"highest_filled": -4.8, "lowest_empty": -2.0}}, "dipole_e_Å": 2.28}, {"state": "the arriving gas", "is": "a molecule of SiCH₆", "lengths_Å": {"Si231–H236": 1.48}, "stiff_vibrations_per_cm": [1457, 1458, 2216, 2217, 2221, 3039, 3117, 3118], "bonded_neighbours_Å": {"Si231": "H238 1.48, H237 1.48, H236 1.48, C232 1.87", "H236": "Si231 1.48"}, "bader_charges_e": {"Si231": 2.81, "H236": -0.7}, "homo_lumo_gap_eV": {"r²SCAN+rVV10": 8.06, "HSE06-D3(BJ)": 8.33}}, {"state": "the path's start", "is": "a minimum", "energy_eV": -0.49, "lengths_Å": {"Si231–C2": 3.66, "H236–Si19": 1.9, "Si231–H236": 1.53}, "bonded_neighbours_Å": {"C2": "Si19 1.75, Si18 1.82, Si22 1.84", "Si19": "C2 1.75, C3 1.84, C47 1.85, H236 1.90", "Si231": "H237 1.48, H238 1.48, H236 1.53, C232 1.86", "H236": "Si231 1.53, Si19 1.90"}, "bader_charges_e": {"C2": -2.8, "Si19": 2.77, "Si231": 2.8, "H236": -0.73, "sum over the atoms from the gas": 0.01}, "gap_eV": {"r²SCAN+rVV10": 2.41, "HSE06-D3(BJ)": 3.04}, "dipole_e_Å": 2.53}, {"state": "the saddle", "is": "a saddle", "energy_eV": -0.26, "lengths_Å": {"Si231–C2": 2.69, "H236–Si19": 1.7, "Si231–H236": 1.63}, "angles_deg": {"H236–Si231–C2": 69, "Si231–H236–Si19": 110}, "imaginary_wavenumber_per_cm": 130, "bonded_neighbours_Å": {"C2": "Si19 1.77, Si18 1.83, Si22 1.85", "Si19": "H236 1.70, C2 1.77, C3 1.84, C47 1.85, Si231 2.73", "Si231": "H237 1.47, H238 1.47, H236 1.63, C232 1.88, Si19 2.73", "H236": "Si231 1.63, Si19 1.70"}, "bader_charges_e": {"C2": -2.78, "Si19": 2.85, "Si231": 2.77, "H236": -0.78, "sum over the atoms from the gas": -0.09}, "gap_eV": {"r²SCAN+rVV10": 2.7, "HSE06-D3(BJ)": 3.31}, "dipole_e_Å": 2.49}, {"state": "the path's end", "is": "a minimum", "energy_eV": -3.16, "lengths_Å": {"Si231–C2": 1.87, "H236–Si19": 1.5, "Si231–H236": 3.37}, "bonded_neighbours_Å": {"C2": "Si231 1.87, Si19 1.88, Si18 1.88, Si22 1.89", "Si19": "H236 1.50, C3 1.87, C47 1.88, C2 1.88", "Si231": "H237 1.49, H238 1.49, C2 1.87, C232 1.87", "H236": "Si19 1.50"}, "bader_charges_e": {"C2": -2.9, "Si19": 2.87, "Si231": 2.85, "H236": -0.71, "sum over the atoms from the gas": 0.0}, "gap_eV": {"r²SCAN+rVV10": 3.29, "HSE06-D3(BJ)": 3.9}, "dipole_e_Å": 2.36}]}, "structures": {"about": "Positions in Å of the reacting groups and the atoms that hold them, with the vacuum along +z. The slab is periodic in its plane, so two bonded atoms may be printed a cell apart. The minima and saddles are r²SCAN+rVV10's.", "the path's start": "C2 4.60 9.73 13.16; C3 7.69 9.74 13.12; Si18 3.11 8.89 12.53; Si19 6.09 9.13 12.46; Si22 4.61 11.47 12.57; C47 6.16 8.87 10.63; Si231 6.10 6.62 14.38; C232 7.22 5.14 14.35; H233 8.25 5.43 14.11; H234 7.22 4.65 15.32; H235 6.90 4.41 13.60; H236 6.22 7.32 13.03; H237 4.67 6.25 14.50; H238 6.49 7.61 15.40", "the saddle": "C2 4.60 9.73 13.16; C3 7.69 9.74 13.10; Si18 3.11 8.90 12.52; Si19 6.09 9.08 12.46; Si22 4.60 11.48 12.58; C47 6.16 8.86 10.62; Si231 5.46 7.72 14.74; C232 6.12 6.00 15.14; H233 7.19 5.93 14.93; H234 5.96 5.78 16.20; H235 5.61 5.23 14.55; H236 6.01 7.55 13.22; H237 4.02 7.69 15.04; H238 6.26 8.69 15.50", "the path's end": "C2 4.62 9.73 13.18; C3 7.69 9.73 13.12; Si18 3.08 8.87 12.52; Si19 6.15 8.87 12.51; Si22 4.61 11.51 12.53; C47 6.15 8.88 10.63; Si231 4.63 9.68 15.05; C232 4.99 7.98 15.75; H233 6.02 7.68 15.56; H234 4.84 8.00 16.84; H235 4.33 7.23 15.33; H236 6.14 7.46 13.01; H237 3.33 10.15 15.60; H238 5.65 10.63 15.59"}, "run_times": ["relaxations with the learned potential PET-MAD and D3(BJ) (230 atoms): 66 s on 8 vCPUs (AMD EPYC).", "search for the step's paths with the learned potential PET-MAD and D3(BJ) (238 atoms): 6,209 s on 16 vCPUs (AMD EPYC).", "r²SCAN+rVV10 relaxation in our DFT code, with the learned potential PET-MAD choosing the steps, 4 runs (230 to 238 atoms): 80 to 181 s each on 16 vCPUs (AMD EPYC, Intel Xeon).", "r²SCAN+rVV10 single point in our DFT code, with a search for lower electronic states, 7 runs (230 to 238 atoms): 132 to 612 s each on 16 vCPUs (AMD EPYC, AMD EPYC 9755, Intel Xeon).", "r²SCAN+rVV10 relaxation of a molecule in our DFT code, with the learned potential PET-MAD choosing the steps (8 atoms): 19 s on 8 vCPUs (AMD EPYC).", "r²SCAN+rVV10 single point of a molecule in our DFT code, with a search for lower electronic states (8 atoms): 18 s on 8 vCPUs (AMD EPYC).", "r²SCAN+rVV10 search for saddles and their ends in our DFT code, with the learned potential PET-MAD choosing the steps (238 atoms): 1,395 s on 16 vCPUs (AMD EPYC).", "rev-vdW-DF2 single point of a molecule in our DFT code, with a search for lower electronic states (8 atoms): 14 s on 8 vCPUs (AMD EPYC).", "RPBE single point of a molecule in our DFT code, with a search for lower electronic states (8 atoms): 9 s on 8 vCPUs (AMD EPYC).", "HSE06-D3(BJ) single point of a molecule in our DFT code, with a search for lower electronic states (8 atoms): 14 s on 8 vCPUs (AMD EPYC).", "ωB97M-V single point of a molecule in our DFT code, with a search for lower electronic states (8 atoms): 40 s on 8 vCPUs (AMD EPYC).", "rev-vdW-DF2 single point in our DFT code, with a search for lower electronic states (230 atoms): 135 s on 16 vCPUs (AMD EPYC).", "RPBE single point in our DFT code, with a search for lower electronic states (230 atoms): 126 s on 16 vCPUs (Intel Xeon).", "HSE06-D3(BJ) single point in our DFT code, with a search for lower electronic states (230 atoms): 30 s on one H200.", "ωB97M-V single point in our DFT code, with a search for lower electronic states (230 atoms): 111 s on one H200.", "rev-vdW-DF2 single points on 3 structures in our DFT code, with a search for lower electronic states (238 atoms): 277 s on 16 vCPUs (AMD EPYC).", "RPBE single points on 3 structures in our DFT code, with a search for lower electronic states (238 atoms): 223 s on 16 vCPUs (AMD EPYC).", "HSE06-D3(BJ) single points on 3 structures in our DFT code, with a search for lower electronic states (238 atoms): 3,018 s on 16 vCPUs (AMD EPYC).", "a run of our DFT code that needed more memory (238 atoms): 1,185 s on 16 vCPUs (AMD EPYC).", "ωB97M-V single points on 3 structures in our DFT code, with a search for lower electronic states (238 atoms): 11,283 s on 32 vCPUs (Intel Xeon).", "r²SCAN+rVV10 force constants by finite differences in our DFT code, 4 runs (230 to 238 atoms): 950 to 3,258 s each on 16 vCPUs (AMD EPYC, Intel Xeon).", "r²SCAN+rVV10 force constants by finite differences in our DFT code (8 atoms): 98 s on 8 vCPUs (AMD EPYC)."]}